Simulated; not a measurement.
{"material": "amorphous SiO₂/largely crystalline HfO₂ with an oxide layer of Pr, at 3.6×10¹⁴ cations/cm²", "family": "thinner and thicker dipole layers between amorphous silica and largely crystalline hafnia", "design": {"dopant": "Pr", "codopant": null, "share": 50, "cations": 4}, "added_cations_1e14_per_cm2": {"Pr": 3.63}, "method": "Learned potentials made this structure. NEP89 quenched the two films, and PET-MAD relaxed them, and then, with every mass set to 25 u, melted the middle of the stack at 5000 K, held it at 3200 K for 4.5 ps, cooled it to 1400 K in 9 ps and then to 100 K, and relaxed it. r²SCAN in our DFT code at 500 eV (PAW, Γ point, dipole correction) then relaxed it for up to 12 steps, towards 0.12 eV/Å. Atoms tagged 0 stayed where the potentials put them, and those tagged 2 moved as one body. The undoped stacks' and crystalline oxides' values were calculated beforehand in our DFT code, with the same PAW files. A threshold shift is the vacuum step of a blank, which is the same stack with a layer of HfO₂, less this stack's. The learned potential is poor for open 4f shells, so it melted La in place of Pr, and only the DFT relaxation tells the two apart. There Pr is trivalent, with its 4f electrons held in the core, so their levels are left out of the gap. The blank's layer has as many cations as this one. What HSE06 adds to the blank is taken from a blank with eight. No cell was tested for whether bonds still join the silica to the hafnia.", "check_against_measurements": "At this dose the method failed its check. With La, Al and Y, mean shifts from the blank were 0.165 V off, where predicting no shift gives 0.166, though the three came out in the measured order. From the stack with no layer, which wasn't the check's zero, they were 0.05 V off. The measured values were interpolated or scaled from other doses, and the other elements and quantities are unchecked at this one. No measured shift was compared for Pr.", "limits": "There is no silicon channel, gate metal or fixed charge, and the layer was put at the interface by hand. The potentials have no explicit long-range electrostatics. PET-MAD's energies favour large dipoles more than r²SCAN's do, so it probably exaggerates differences between layers. The slab's free faces can set its gap. The melt's height is fixed by an assumed volume for each oxide, which the added thickness mostly repeats.", "note": "This is one small glass. Its step scatters from glass to glass by 0.6 to 1.2 V, depending on the layer, so only the mean of many is a prediction. A state's shares are as our DFT code divides it among the atoms, and another division would give other shares.", "caution": "Some of these results are doubtful; see the notes after them.", "zero_of_the_shifts": "The blank only adds HfO₂ to HfO₂, which should shift nothing, yet its vacuum step lies 0.21 ± 0.05 V from that of the stack with no layer, for an unknown cause. So the zero of these shifts is unsure by about that much, and those from the blank were mostly more negative than the measured ones.", "threshold_shift_of_all_cells_V": {"mean": -0.309, "standard_error": 0.072, "cells": 127, "mean_from_the_stack_with_no_layer": -0.095}, "r2SCAN": {"vacuum_step_hafnia_less_silica_eV": -1.795, "slab_gap_eV": 3.118, "highest_filled_state_shares": {"O": 0.95, "Si": 0.03, "Hf": 0.0, "Pr": 0.02}, "lowest_empty_state_shares": {"O": 0.41, "Si": 0.0, "Hf": 0.59, "Pr": 0.0}, "threshold_shift_V": -0.09, "largest_force_left_eV_per_angstrom": 0.102, "dopants": {"Pr": {"effective_coordination_number": 6.15, "oxygen_bond_angstrom": 2.425, "share_of_its_oxygens_on_Si": 0.48, "share_of_its_oxygens_on_Hf": 0.74}}, "Si_O_Si_bridges": 42, "oxygens_on_one_Si": 12, "O_O_bonds": 0}, "structure_from_the_learned_potentials": {"cell_angstrom": [10.5, 10.5, 29.0], "elements": "O O Si O Si Si Si O O O O Si O O O O O O O Si O Si O Si O Si Si O O Si O Si O O O O O Si O O Si O Si Si O O Si O O O O Si Si O O O Si O Si O O O O O O O O Si O Si Si O Hf O O Hf O Hf O O Hf O Hf O O O O O Hf Hf O O Hf O O O O Hf O O Hf O O O O O O O Hf Hf O O O O Hf O Hf O Hf Hf O O Hf Hf Hf O O Hf O O Hf O Hf O O O O Hf O Hf O O O O Pr O O Pr Pr Pr O O O O", "tags": "0111000110110110100101010110110110111100010001011111101100011000100111012211111112222121122112112121121111221221212222211222112122222111221121211111111111", "positions_angstrom": [[1.367, 3.552, 9.403], [0.81, 5.331, 11.442], [6.841, 4.888, 9.973], [6.88, 8.006, 13.727], [2.68, 0.043, 7.608], [1.785, 3.06, 7.907], [7.221, 2.867, 6.292], [4.431, 8.548, 16.402], [9.034, 9.693, 11.436], [1.906, 1.447, 7.84], [6.407, 9.856, 11.875], [3.673, 7.601, 12.574], [5.672, 4.278, 8.995], [4.348, 8.848, 13.409], [4.414, 6.252, 13.024], [3.459, 10.0, 8.954], [2.746, 3.443, 14.814], [0.466, 3.497, 6.982], [2.461, 7.602, 8.934], [1.451, 8.783, 18.518], [6.526, 1.433, 5.891], [0.718, 6.504, 12.565], [8.234, 2.994, 7.644], [7.623, 10.255, 10.875], [9.153, 5.465, 6.914], [5.478, 5.025, 12.711], [8.538, 2.654, 11.417], [6.089, 9.77, 7.125], [7.886, 1.331, 10.796], [6.013, 9.27, 13.37], [8.081, 5.749, 9.232], [0.049, 9.21, 11.233], [10.098, 2.938, 11.095], [5.876, 3.805, 6.505], [2.883, 1.272, 13.37], [10.488, 7.721, 11.837], [5.944, 5.505, 11.186], [0.982, 3.764, 10.975], [10.291, 7.312, 8.227], [7.688, 7.738, 7.702], [4.943, 3.433, 7.815], [0.221, 1.505, 13.33], [8.811, 6.591, 8.035], [9.366, 3.856, 6.762], [3.839, 0.305, 6.46], [3.725, 8.122, 11.055], [5.399, 0.698, 6.857], [2.086, 3.248, 12.035], [8.395, 2.604, 13.043], [6.651, 5.003, 13.769], [2.149, 7.166, 13.086], [10.205, 5.102, 15.239], [9.516, 2.202, 14.123], [5.242, 8.067, 8.915], [7.681, 3.797, 10.766], [2.761, 7.794, 18.585], [3.756, 8.474, 9.486], [8.5, 3.417, 5.372], [6.584, 8.789, 8.292], [8.922, 1.09, 15.155], [10.367, 6.004, 13.878], [1.533, 9.385, 7.311], [3.312, 3.668, 7.605], [7.314, 9.8, 9.341], [6.111, 10.426, 14.499], [0.505, 9.265, 9.704], [5.182, 1.82, 8.047], [1.433, 0.46, 13.235], [7.432, 2.736, 16.799], [3.098, 2.982, 13.298], [1.046, 8.33, 8.49], [1.217, 10.138, 11.875], [8.464, 9.652, 22.093], [4.966, 0.587, 23.621], [0.042, 7.891, 18.581], [10.456, 10.256, 16.028], [1.302, 9.872, 14.428], [3.294, 5.966, 19.556], [6.899, 5.136, 17.997], [4.899, 7.283, 19.631], [10.142, 1.273, 19.595], [10.211, 5.52, 21.812], [1.459, 4.401, 22.097], [3.214, 0.264, 21.809], [3.212, 5.511, 21.802], [8.833, 9.006, 16.317], [10.214, 0.269, 21.801], [5.153, 1.632, 16.155], [8.565, 3.864, 17.952], [6.713, 6.987, 23.194], [1.461, 0.586, 23.622], [5.166, 2.17, 19.308], [1.563, 3.21, 16.662], [1.459, 3.028, 23.572], [1.177, 1.382, 16.08], [6.845, 0.01, 17.925], [4.958, 3.029, 23.575], [6.958, 0.904, 16.072], [3.211, 2.985, 21.615], [8.344, 7.47, 19.729], [6.704, 1.063, 19.759], [8.46, 5.84, 23.628], [10.144, 3.499, 14.871], [10.443, 3.162, 17.928], [1.363, 5.501, 20.04], [1.372, 9.754, 19.828], [10.212, 8.242, 21.615], [6.712, 8.241, 21.611], [8.435, 8.997, 18.284], [10.213, 6.99, 23.2], [4.963, 5.838, 23.617], [3.509, 10.408, 18.066], [10.214, 2.993, 21.614], [8.732, 4.963, 19.858], [3.213, 6.984, 23.19], [3.213, 8.237, 21.606], [10.214, 1.736, 23.195], [6.714, 0.268, 21.804], [6.714, 1.734, 23.199], [3.306, 1.305, 19.436], [9.878, 0.19, 17.959], [8.464, 0.586, 23.621], [1.462, 9.651, 22.093], [3.213, 1.734, 23.2], [10.087, 6.508, 19.977], [6.689, 7.894, 17.983], [8.462, 8.281, 23.567], [4.823, 8.839, 18.343], [4.962, 8.279, 23.564], [8.465, 3.028, 23.569], [4.962, 4.396, 22.096], [6.714, 5.516, 21.805], [8.463, 4.403, 22.099], [3.125, 5.159, 17.804], [5.118, 10.114, 20.022], [1.455, 1.842, 19.91], [1.465, 8.28, 23.566], [4.964, 9.65, 22.093], [1.438, 9.199, 16.94], [6.653, 6.313, 19.54], [1.465, 5.839, 23.623], [4.937, 5.644, 15.93], [6.708, 2.989, 21.618], [1.062, 5.222, 16.091], [3.047, 6.649, 15.933], [2.986, 2.522, 17.831], [4.524, 3.632, 12.805], [3.466, 0.107, 15.691], [6.948, 6.589, 15.455], [5.046, 3.718, 17.262], [8.966, 5.331, 16.253], [8.47, 10.206, 20.034], [8.33, 2.283, 19.372], [4.978, 4.844, 20.003]]}, "structure_after_r2SCAN": {"cell_angstrom": [10.5, 10.5, 29.0], "elements": "O O Si O Si Si Si O O O O Si O O O O O O O Si O Si O Si O Si Si O O Si O Si O O O O O Si O O Si O Si Si O O Si O O O O Si Si O O O Si O Si O O O O O O O O Si O Si Si O Hf O O Hf O Hf O O Hf O Hf O O O O O Hf Hf O O Hf O O O O Hf O O Hf O O O O O O O Hf Hf O O O O Hf O Hf O Hf Hf O O Hf Hf Hf O O Hf O O Hf O Hf O O O O Hf O Hf O O O O Pr O O Pr Pr Pr O O O O", "tags": "0111000110110110100101010110110110111100010001011111101100011000100111012211111112222121122112112121121111221221212222211222112122222111221121211111111111", "positions_angstrom": [[1.367, 3.552, 9.403], [0.987, 5.605, 11.302], [6.824, 4.936, 9.956], [7.037, 8.09, 13.501], [2.68, 0.043, 7.608], [1.785, 3.06, 7.907], [7.221, 2.867, 6.292], [4.828, 8.479, 16.075], [9.116, 9.796, 11.439], [1.906, 1.447, 7.84], [6.519, 10.112, 11.8], [3.837, 7.706, 12.58], [5.672, 4.278, 8.995], [4.507, 9.026, 13.286], [4.636, 6.414, 13.11], [3.459, 10.0, 8.954], [2.962, 3.682, 14.673], [0.466, 3.497, 6.982], [2.461, 7.602, 8.934], [1.93, 8.802, 18.204], [6.526, 1.433, 5.891], [0.908, 6.669, 12.533], [8.234, 2.994, 7.644], [7.754, 10.39, 10.788], [9.153, 5.465, 6.914], [5.669, 5.188, 12.637], [8.593, 2.775, 11.37], [6.089, 9.77, 7.125], [8.162, 1.436, 10.586], [6.195, 9.38, 13.228], [8.081, 5.749, 9.232], [0.155, 9.394, 11.239], [10.092, 3.341, 11.148], [5.876, 3.805, 6.505], [3.122, 1.498, 13.172], [10.71, 7.986, 11.999], [5.966, 5.716, 11.091], [1.052, 3.995, 10.94], [10.291, 7.312, 8.227], [7.688, 7.738, 7.702], [4.943, 3.433, 7.815], [0.464, 1.714, 13.196], [8.811, 6.591, 8.035], [9.366, 3.856, 6.762], [3.839, 0.305, 6.46], [3.75, 8.133, 11.048], [5.399, 0.698, 6.857], [2.192, 3.512, 11.977], [8.484, 2.539, 12.983], [6.924, 5.121, 13.582], [2.354, 7.218, 13.146], [10.448, 5.186, 15.14], [9.71, 2.286, 14.002], [5.242, 8.067, 8.915], [7.534, 3.821, 10.848], [3.174, 7.72, 18.171], [3.756, 8.474, 9.486], [8.5, 3.417, 5.372], [6.584, 8.789, 8.292], [9.226, 1.125, 15.035], [10.556, 6.081, 13.787], [1.533, 9.385, 7.311], [3.312, 3.668, 7.605], [7.314, 9.8, 9.341], [6.307, 10.476, 14.405], [0.505, 9.265, 9.704], [5.182, 1.82, 8.047], [1.68, 0.684, 13.038], [7.719, 2.877, 16.554], [3.28, 3.196, 13.163], [1.046, 8.33, 8.49], [1.344, 10.423, 11.662], [8.87, 9.68, 21.806], [5.372, 0.616, 23.333], [0.492, 7.983, 18.353], [10.837, 10.339, 15.803], [1.644, 10.035, 14.171], [3.676, 5.964, 19.278], [7.234, 5.189, 17.837], [5.275, 7.297, 19.344], [10.484, 1.511, 19.262], [10.617, 5.548, 21.524], [1.865, 4.429, 21.81], [3.62, 0.292, 21.521], [3.618, 5.539, 21.515], [9.336, 8.966, 16.095], [10.62, 0.297, 21.513], [5.398, 1.772, 15.936], [8.862, 3.971, 17.714], [7.12, 7.015, 22.906], [1.868, 0.614, 23.334], [5.482, 2.123, 19.15], [1.945, 3.291, 16.559], [1.865, 3.056, 23.284], [1.545, 1.496, 15.883], [7.25, 0.085, 17.625], [5.365, 3.058, 23.288], [7.198, 1.072, 15.851], [3.617, 3.014, 21.328], [8.774, 7.544, 19.46], [7.067, 1.064, 19.493], [8.867, 5.868, 23.34], [10.252, 3.609, 14.754], [10.766, 3.148, 17.822], [1.761, 5.546, 19.789], [2.04, 9.724, 19.536], [10.618, 8.271, 21.327], [7.119, 8.269, 21.323], [8.881, 9.067, 18.021], [10.619, 7.018, 22.912], [5.369, 5.866, 23.329], [3.984, 10.406, 17.717], [10.62, 3.021, 21.326], [9.134, 5.036, 19.61], [3.62, 7.013, 22.903], [3.619, 8.265, 21.319], [10.62, 1.764, 22.908], [7.121, 0.296, 21.516], [7.12, 1.762, 22.911], [3.642, 1.183, 19.202], [10.31, 0.242, 17.74], [8.87, 0.614, 23.334], [1.869, 9.679, 21.805], [3.619, 1.762, 22.912], [10.507, 6.581, 19.711], [7.113, 7.954, 17.727], [8.868, 8.31, 23.279], [5.219, 8.816, 18.002], [5.368, 8.307, 23.277], [8.871, 3.056, 23.282], [5.368, 4.424, 21.809], [7.12, 5.544, 21.518], [8.869, 4.431, 21.811], [3.373, 5.051, 17.576], [5.516, 10.064, 19.739], [1.825, 1.794, 19.734], [1.871, 8.308, 23.278], [5.37, 9.678, 21.805], [1.871, 9.268, 16.644], [7.06, 6.416, 19.325], [1.871, 5.867, 23.335], [5.323, 5.615, 15.849], [7.114, 3.017, 21.33], [1.294, 5.282, 16.0], [3.389, 6.565, 15.715], [3.318, 2.491, 17.696], [4.701, 3.82, 12.662], [3.823, 0.093, 15.39], [7.212, 6.692, 15.291], [5.377, 3.73, 17.214], [9.226, 5.49, 16.15], [8.854, 10.29, 19.763], [8.585, 2.397, 19.096], [5.344, 4.853, 19.716]]}, "notes_on_the_results": {"known_limit": "Where our DFT code holds a lanthanide's 4f shell in the core, it uses pslibrary's PAW files with an added f projector. That projector was set by agreement with VASP, so a repeat in VASP isn't wholly independent. "}, "run_times": ["melt and quench of 2 cells with the learned potential PET-MAD, 64 runs (154 atoms): 2,975 to 7,373 s each on 4 vCPUs (AMD EPYC, Intel Xeon).", "r²SCAN relaxation in our DFT code, 128 runs (154 atoms): 126 to 710 s each on 16 vCPUs (AMD EPYC, Intel Xeon).", "HSE06 single point in our DFT code, 4 runs (154 atoms): 412 to 942 s each on 16 vCPUs (AMD EPYC, Intel Xeon)."]}